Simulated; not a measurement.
{"formula": "Ta5Co", "space_group": "C2/m", "property": "magnetic moments under pressure", "method": {"name": "r²SCAN, from cells of slightly less and more volume with the shape and atoms relaxed, at 0 K", "program": "dft", "known_error": "In our tests of r²SCAN on three strongly magnetic metals, the net moment's fall with pressure was within 12% of the measured one in two of them, but three times too small in YFe₂, and in 29 crystals whose d ln m/d ln V was 1 or more, another meta-GGA found no magnetic order in half, and typically differed by a factor of two in the rest."}, "notes": ["The values leave out spin–orbit coupling.", "The remaining notes are on the crystal's structure and ground state.", "r²SCAN puts the magnetic metals Cr, Fe and Co too low in energy beside many of their compounds, so one that has been made can seem unstable, most of all where that element is among its competing phases.", "r²SCAN can give a metal moments that are too large, or that the real one lacks, and can choose the wrong order."], "caution": "The crystal's structure or ground state is in some doubt; see the notes after the results.", "structure": {"cell": {"a": 10.292, "b": 3.274, "c": 6.327, "beta": 108.31}, "sites": [["Ta", "2a", 0, 0, 0], ["Ta", "4i", 0.3372, 0, 0.1759], ["Ta", "4i", 0.3408, 0, 0.6636], ["Co", "2c", 0, 0, 0.5]], "relaxed_in": "r²SCAN", "starting_structure": "a calculated one from the Alexandria database"}, "values": {"log_moment_slope_with_log_volume": 1.67, "hydrostatic_bulk_modulus_GPa": 202}, "ground_state": {"method": "r²SCAN", "program": "dft", "energy_above_hull_meV_per_atom": 60, "magnetic_order": "antiferromagnetic", "kind_of_order_is_decided_in_this_method": false}, "notes_on_the_results": {"notes": ["With 2% less and more volume (steps of 0.02 in ln V), and the shape and atoms relaxed, in the same magnetic order, the pressure changes by +4.20 and −3.89 GPa, which is a bulk modulus of 202 GPa. Each 1% of volume changes a by 0.34%, b by 0.33% and c by 0.34%, and the angles too.", "The integral of the spin density's size, which is 0.33 μB per atom, changes by −3.38% when squeezed and by +3.28% when stretched, so d ln m/d ln V is 1.67.", "The remaining notes are on the crystal's structure and ground state.", "The magnetic order is undecided, since the lowest states are too close to rank with confidence.", "A non-collinear magnetic order, of which none was calculated, is likely to be lower.", "In its magnetic order, a distortion shifts atoms by up to 0.01 Å, which is averaged out in the structure that is given."]}, "run_times": {"this_property": ["r²SCAN relaxation in a fixed cell, 11 runs (24 atoms, 216 k-points, spin-polarised): from 81 s to 6.6 min (both of those: 3 steps) on 16 vCPUs, summing to 42 min."]}}